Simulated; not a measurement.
{"formula": "Hg3Se2Br2", "space_group": "C2/m", "property": "the band gap in LAK, TASK, mTASK or HLE17, semilocal stand-ins for a hybrid", "method": {"name": "a meta-GGA made for gaps, starting from the crystal as relaxed in r²SCAN+rVV10", "program": "VASP 6.6.1", "settings": {"functional": "TASK"}, "run_in": "TASK", "in_general": "Each meta-GGA is self-consistent on the ground state's structure and magnetic order, without spin–orbit coupling. Against measured gaps, our mean signed errors for s–p semiconductors and for insulators over 4.5 eV were: TASK +0.1 and −0.5 eV, mTASK +0.4 and +0.5, LAK −0.2 and −2.4, HLE17 −0.3 and −1.7, and r²SCAN −0.6 and −2.5. All were low for oxides with empty d shells, and TASK averaged −0.7 in oxides and fluorides. VASP gives the levels, and our own scripts find the band edges. Any check in GPAW calls Libxc through a wrapper of our own for LAK and HLE17, and makes some of its PAW files afresh."}, "structure": {"cell": {"a": 17.515, "b": 9.339, "c": 9.889, "beta": 90.53}, "sites": [["Hg", "4e", 0.25, 0.25, 0], ["Hg", "4g", 0, 0.2382, 0], ["Hg", "4i", 0.2262, 0, 0.2842], ["Hg", "4i", 0.4723, 0, 0.7263], ["Hg", "8j", 0.1231, 0.224, 0.7044], ["Se", "8j", 0.0202, 0.232, 0.2535], ["Se", "8j", 0.2334, 0.268, 0.2538], ["Br", "4i", 0.1173, 0, 0.5057], ["Br", "4i", 0.1272, 0, 0.9764], ["Br", "4i", 0.3762, 0, 0.4718], ["Br", "4i", 0.3768, 0, 0.0259]], "relaxed_in": "r²SCAN+rVV10", "starting_structure": "a measured one from the Crystallography Open Database"}, "values": {"band_gap_in_TASK_in_eV": 2.45, "excess_of_the_least_direct_gap_over_the_band_gap_in_TASK_in_eV": 0.11}, "notes_on_the_results": {"notes": ["Band gap in TASK, by VASP, on the structure that r²SCAN+rVV10 gave: 2.45 eV, indirect, from the zone-boundary point k = (1, 0, 0) to Γ. The least direct gap is 2.56 eV, at Γ. Here k is in the reciprocal axes of the conventional cell.", "Band gap in r²SCAN+rVV10 itself, by our DFT code in the ground state: 1.75 eV, indirect, from the zone-boundary point k = (1, 0, 0) to Γ."]}, "run_times": {"this_calculation": ["VASP, TASK ground state and band-edge search (28 atoms, 18 k-points): 38 min on 16 vCPUs (AMD EPYC)."]}}